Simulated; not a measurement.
{"step": "CH3CH2C(C)O* + O* → CH3CHC(C)O* + OH*", "face": "Ru(10-15)", "about": "Part of a network of reactions for the thermal atomic layer deposition of Ru on itself. The slab was cut from the crystal at rev-vdW-DF2's lattice (a = 2.711, c = 4.276 Å), and is 7.2 Å thick, with its lowest 50% of atoms held. It has narrow (0001) terraces, between steps of both close-packed sorts. In rev-vdW-DF2's tests of this slab with Cl, CO and an adatom, a finer k-mesh than the energies' moved an energy of adsorption by up to 0.01 eV (0.6%), a wider cell (where the site was the same) by 0.01 eV (0.6%), and more held layers by 0.13 eV (7.0%), where the percentages are of those energies' mean size.", "method": "Plane-wave PAW DFT in our DFT code. rev-vdW-DF2 made the structures and vibrations, from starts that learned potentials proposed, and r²SCAN+rVV10, optB88-vdW and RPBE are single points on those structures. optB88-vdW is close kin to rev-vdW-DF2, so their agreement shows little, and RPBE has no dispersion, so it binds large fragments too weakly. A star marks what is adsorbed. Each fragment is alone in its cell on a clean face, where a film that grows is crowded and rough. Energies are electronic, with no zero-point energy unless they say so. The slab is Ru80, with its lowest 40 atoms held, in a cell of 1.35 nm² by 25 Å, with a dipole correction. Its k-mesh is 2×2 shifted for structures and 3×3 for energies, which are extrapolated from a Gaussian smearing of 0.2 eV. Each energy had a search for lower electronic states. rev-vdW-DF2's also tested for a magnet, and the other methods have spin only where it found one. Wavenumbers are with the slab held still, so by the reduced mass the stretch of a bond to one of its atoms is too low, by up to about half where that atom is much the lighter. Reactants and products are each at their lowest found, and apart, from runs that aren't among those timed here. Atoms count as bonded within 1.22 times the sum of their covalent radii plus 0.1 Å, and hollows of different stacking aren't told apart.", "search": "The learned potential PET-MAD began 18 scans and 40 guesses with the bonds half made, and refined the lowest, which it also tried at 24 other places. Another learned potential climbed from 32 copies of the lowest tops. DFT tried 3 of the lowest paths, and a lower one may exist. Moves between sites and conformers are taken to be faster than the step. One calculator jumped between all these structures, which is the likely cause of any warning on its trajectory's energy.", "known_errors": ["Against 15 barriers of small molecules on Ru, Rh, Ir and NiAl, derived from measurements (three are those of functionals that match molecular beams, one of them RPBE), the mean absolute error was 0.41 eV (46% of the mean size) in rev-vdW-DF2, 0.50 (55%) in r²SCAN+rVV10, 0.35 (39%) in optB88-vdW and 0.16 (18%) in RPBE. On average rev-vdW-DF2 put the 7 from the gas 0.56 eV (77%) too low, the 5 splittings on the surface 0.29 eV (31%) too low and the 3 recombinations 0.28 eV (22%) too high. In rev-vdW-DF2, 29 differences between them of over 0.2 eV (0.87 on average) were 58% off, and 86% had the right sign. So rev-vdW-DF2 missed our pass mark (0.2 eV and 25%, with differences under 50% off and 85% right in sign). RPBE met it. Trends between faces are barely tested. No measured case had a halogen, a precursor or a large ligand, or was on Mo or a silicide.", "A random 162 steps were searched again on PET-MAD alone, about three times as hard and from another seed. In rev-vdW-DF2 its top was over 0.1 eV lower (about 14% of a typical barrier) in 24, and that much higher in 11. Only 10 of the lower ones were converged saddles that lead to the products, and those were at most 0.5 eV lower.", "As a test of the program alone, VASP made r²SCAN+rVV10 single points on the same structures for 1099 steps of smaller fragments without spin. Its barriers differed from our DFT code's by a mean 0.004 eV (0.6% of their mean size), and by at most 0.03."], "outcome": "The top is a saddle that was converged on DFT's forces, with a negative curvature along its mode. DFT relaxations from its two sides gave the structures before and after it. Those could stop at 0.05 eV/Å, so either may be a shelf and no true minimum.", "top_above_the_reactants_eV": {"rev-vdW-DF2": 1.35, "r²SCAN+rVV10": 1.49, "optB88-vdW": 1.34, "RPBE": 1.23, "range": "0.26 eV, 19% of their mean size (0.15 eV without RPBE)"}, "reaction_energy_eV": {"rev-vdW-DF2": 0.03, "r²SCAN+rVV10": 0.04, "optB88-vdW": 0.05, "RPBE": -0.06, "range": "0.11 eV, of values near zero (0.02 eV without RPBE)", "signs": "differ, but only by RPBE's"}, "rates": {"about": "By transition-state theory, at kT/h over the highest in free energy of the top and the two sides, with no tunnelling, diffusion or count of equivalent paths. Where two fragments meet, a constant is per site, and is to be multiplied by both coverages. The adsorbate's atoms vibrate harmonically on a rigid slab, with imaginary modes and those under 50 cm⁻¹ raised to that, which understates the entropy of what is loosely bound.", "°C": [200, 300, 400], "forward": {"rev-vdW-DF2_zero_point_change_to_the_top_eV": -0.14, "rev-vdW-DF2_prefactor_over_the_top_at_300_°C_per_s": "6.2e+12", "log10_rate_constant_per_s": {"rev-vdW-DF2": [-0.2, 2.1, 3.7], "r²SCAN+rVV10": [-1.7, 0.9, 2.7], "optB88-vdW": [-0.1, 2.2, 3.8], "RPBE": [1.1, 3.2, 4.7], "range": [2.8, 2.3, 2.0], "range_without_RPBE": [1.6, 1.3, 1.1]}}, "backward": {"rev-vdW-DF2_zero_point_change_to_the_top_eV": -0.11, "rev-vdW-DF2_prefactor_over_the_top_at_300_°C_per_s": "6.0e+12", "log10_rate_constant_per_s": {"rev-vdW-DF2": [-0.1, 2.1, 3.7], "r²SCAN+rVV10": [-1.5, 1.0, 2.7], "optB88-vdW": [0.3, 2.5, 4.0], "RPBE": [0.3, 2.5, 4.0], "range": [1.8, 1.5, 1.3], "range_without_RPBE": [1.8, 1.5, 1.3]}}}, "in_rev-vdW-DF2": {"apart": {"CH3CH2C(C)O*": "C to 3 Ru; C to 1 Ru; O to 2 Ru", "O*": "O to 2 Ru", "CH3CHC(C)O*": "C to 3 Ru; C to 2 Ru; O to 1 Ru; C to 1 Ru", "OH*": "O to 2 Ru"}, "along_the_path": {"before": {"eV_against_the_top_on_the_structures_mesh": -0.82, "parting_C4–H6_Å": 1.1, "forming_H6–O11_Å": 2.65, "bonded": "C to 3 Ru; O to 1 Ru; O to 2 Ru"}, "top": {"eV_against_the_top_on_the_structures_mesh": 0.0, "parting_C4–H6_Å": 1.44, "forming_H6–O11_Å": 1.21, "bonded": "C to 3 Ru; O to 1 Ru; O to 2 Ru"}, "after": {"eV_against_the_top_on_the_structures_mesh": -0.4, "parting_C4–H6_Å": 2.78, "forming_H6–O11_Å": 0.98, "bonded": "C to 3 Ru; O to 1 Ru; O to 2 Ru"}}, "at_the_top": {"bonds_to_the_slab_Å": {"C1–Ru(s)": [2.01, 2.05, 2.06], "O3–Ru(s)": [2.03], "O11–Ru(s)": [2.0, 2.02]}, "own_bonds_Å": {"C1–C2": 1.46, "C2–O3": 1.32, "C2–C4": 1.42, "C4–C7": 1.51, "H6–O11": 1.21}, "bader_charge_e": -1.48, "bader_charges_e": {"C1": -0.52, "C2": 0.62, "O3": -1.05, "C4": -0.12, "C7": 0.04, "O11": -0.94}, "work_function_eV": {"clean": 4.87, "with_it": 4.85}, "d_band_centre_of_the_bonded_atoms_when_clean_eV": -1.43, "largest_move_of_a_slab_atom_Å": 0.15, "wavenumbers_cm-1": "1363i 78 102 138 157 165 232 270 283 393 403 451 571 575 641 692 808 883 1012 1026 1065 1149 1165 1258 1281 1364 1416 1436 1461 2932 2996 3012 3033", "structure_Å": "C1 0.00 0.00 -0.01; C2 0.61 0.14 1.32; O3 1.71 -0.56 1.52; C4 0.16 1.07 2.28; H5 -0.86 1.43 2.11; H6 0.95 2.16 1.77; C7 0.65 0.98 3.71; H8 0.49 1.93 4.24; H9 0.10 0.20 4.27; H10 1.72 0.73 3.75; O11 1.85 2.84 1.32; Ru(s) 0.26 1.40 -1.49; Ru(s) 0.55 -1.36 -1.45; Ru(s) -1.89 -0.22 -0.64; Ru(s) 2.83 -1.07 -0.09; Ru(s) 2.17 4.28 -0.07; Ru(s) 2.63 1.67 -0.11"}}, "run_times": ["a search for a fragment's poses with the learned potential PET-MAD (90 atoms): 657 s on 16 vCPUs (Intel Xeon).", "a search for a step's saddles with the learned potential PET-MAD (91 atoms): 1,433 s on 16 vCPUs (AMD EPYC).", "rev-vdW-DF2 search for a saddle and its ends in our DFT code, with the learned potential PET-MAD choosing the steps, 2 runs (91 atoms): 755 to 916 s each on 16 vCPUs (AMD EPYC).", "rev-vdW-DF2 relaxation of a slab in our DFT code (80 atoms): 45 s on 16 vCPUs (AMD EPYC).", "rev-vdW-DF2 single point on a slab in our DFT code, with a search for lower electronic states, 3 runs (80 to 91 atoms): 31 to 407 s each on 16 vCPUs (AMD EPYC).", "r²SCAN+rVV10 single point on a slab in our DFT code, with a search for lower electronic states, 2 runs (80 to 91 atoms): 170 to 925 s each on 16 vCPUs (AMD EPYC, Intel Xeon).", "optB88-vdW single point on a slab in our DFT code, with a search for lower electronic states, 2 runs (80 to 91 atoms): 45 to 121 s each on 16 vCPUs (AMD EPYC).", "RPBE single point on a slab in our DFT code, with a search for lower electronic states, 2 runs (80 to 91 atoms): 39 to 63 s each on 16 vCPUs (AMD EPYC).", "searches for saddles and their ends with a learned potential, and not DFT (91 atoms): 20 s on one shared H100.", "rev-vdW-DF2 force constants of an adsorbate by finite differences in our DFT code, 2 runs (91 atoms): 638 to 2,295 s each on 16 vCPUs (AMD EPYC, Intel Xeon)."]}